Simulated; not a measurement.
{"formula": "Mo3SeCl7", "space_group": "Cm", "property": "orbital make-up of the electronic states", "method": {"name": "r²SCAN+U+rVV10 (U = 2.7 eV on Mo), with Löwdin's projections of the states", "program": "our DFT code", "known_error": "In our tests on eleven compounds of Cr to Ni, VASP's U, which acts on other orbitals than our DFT code's, gave the d states 1 to 9 points more of the valence edge, in one made the lowest empty state another band's, and moved the d states' centre up by up to 0.4 eV and the anion's p down by up to 0.6 in the five where those were compared, while another choice of orbitals often changes a share by 10 to 60% of itself."}, "notes": ["Our DFT code projects the states on free atoms' orbitals, made orthogonal by Löwdin's method, and our own script averages over energy, so counts and shares are approximate.", "A shell's centre is the mean energy of the middle 80% of its filled states, over all its element's atoms, and its marks are the means around their 10% and 90% points. Its count includes its share of the bonds, so a formally empty shell has one too.", "Energies are from the valence-band top, and states are counted down to −17 eV. A shell may have gaps between its marks, so its centre is a mean and needn't be a level. Weight in a distant band can pull a mark far out, and the centre too.", "The U lowers the filled states of the shell that it acts on and raises the empty ones, so these figures depend on its size.", "The shares of the highest filled and the lowest empty state are means over any states that are degenerate with them. Those within 0.3 eV can differ, since a flatter band nearby can outweigh that state.", "The rest of the states lies in shells that aren't named, such as most elements' outer s, or in no orbital, as between the atoms. Most metals' empty p shells aren't projected on, so their neighbours' counts and shares take in part of that weight.", "These states are calculated without spin–orbit coupling, which would split Se 4p.", "The remaining notes are on the crystal's structure and ground state.", "r²SCAN+U+rVV10 can choose the wrong magnetic order, or give one to a crystal that really has none."], "caution": "The crystal's structure or ground state is in some doubt; see the notes after the results.", "structure": {"cell": {"a": 12.433, "b": 6.778, "c": 8.576, "beta": 135.34}, "sites": [["Mo", "2a", 0, 0, 0], ["Mo", "4b", 0.2442, 0.2096, 0.0066], ["Se", "2a", 0.0166, 0, 0.717], ["Cl", "2a", 0.4607, 0, 0.272], ["Cl", "2a", 0.5686, 0, 0.794], ["Cl", "2a", 0.9403, 0, 0.2313], ["Cl", "4b", 0.203, 0.2445, 0.2473], ["Cl", "4b", 0.3001, 0.2425, 0.7821]], "relaxed_in": "r²SCAN+U+rVV10 (U = 2.7 eV on Mo)", "starting_structure": "a calculated one from the Alexandria database"}, "values": {"filled_shells": {"Mo 4d": {"electrons_per_atom": 4.7, "centre_eV": -2.54, "lower_mark_eV": null, "upper_mark_eV": -0.3}, "Se 4p": {"electrons_per_atom": 4.2, "centre_eV": -2.18, "lower_mark_eV": -4.4, "upper_mark_eV": -0.5}, "Cl 3p": {"electrons_per_atom": 5.4, "centre_eV": -3.16, "lower_mark_eV": -4.9, "upper_mark_eV": -1.2}}, "shares_within_0.3_eV_of_the_valence_band_top_percent": {"Mo 4d": 51, "Cl 3p": 35, "Se 4p": 11, "the rest": 2}, "shares_within_0.3_eV_of_the_conduction_band_bottom_percent": {"Mo 4d": 75, "Cl 3p": 14, "Se 4p": 8, "the rest": 4}, "shares_of_the_highest_filled_state_percent": {"Mo 4d": 49, "Cl 3p": 45, "Se 4p": 4, "the rest": 2}, "shares_of_the_lowest_empty_state_percent": {"Mo 4d": 77, "Cl 3p": 15, "Se 4p": 4, "the rest": 4}}, "ground_state": {"method": "r²SCAN+U+rVV10", "program": "our DFT code", "energy_above_hull_meV_per_atom": 165, "magnetic_order": "antiferromagnetic"}, "notes_on_the_results": {"notes": ["Part of Mo 4d lies far down, among the s bands, which pull its lower mark down to −6.6 eV, so that isn't given as a value.", "The remaining notes are on the crystal's structure and ground state.", "The crystal's relaxation moved far from the starting structure.", "Started from a learned potential's guess instead, DFT relaxes the crystal into another form, with space group Cm and 24.34 Å³ per atom, which is 151 meV per atom lower.", "Another structure of this formula, one from Alexandria in space group Cm too but with its atoms arranged differently, lies 151 meV per atom below the crystal.", "The electrons with a U may settle in several states, and this is the lowest that a search found in this cell.", "The gap in r²SCAN+U+rVV10 may be too narrow, but a U on Mo or W can also open a gap in a crystal that is really a metal."]}, "run_times": {"this_property": ["Our DFT code, r²SCAN+U+rVV10 single point with density of states (22 atoms, 36 k-points, 392-point k-mesh for the density of states, spin-polarised): 7.0 min on 16 vCPUs (Intel Xeon)."]}}